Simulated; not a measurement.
{"formula": "RbGaBP2O8(OH)", "space_group": "P2_1/c", "property": "orbital make-up of the electronic states", "method": {"name": "r²SCAN, with Löwdin's projections of the states", "program": "our DFT code", "known_error": "In our tests on 61 crystals, our DFT code and VASP agreed within 0.05 eV on a centre and 1 point on a share nine times in ten, but another choice of orbitals often changes a share by 10 to 60% of itself, and typically moves a centre by 0.1 eV, or by 0.3 for an early metal's d and 0.7 for a metal's p."}, "notes": ["Our DFT code projects the states on free atoms' orbitals, made orthogonal by Löwdin's method, and our own script averages over energy, so counts and shares are approximate.", "A shell's centre is the mean energy of the middle 80% of its filled states, over all its element's atoms, and its marks are the means around their 10% and 90% points. Its count includes its share of the bonds, so a formally empty shell has one too.", "What a shell has below the lowest energy that is counted, as in the 2s bands of N, O and F, is left out, so its count can be short.", "Energies are from the valence-band top, and states are counted down to −12 eV, or −17 for Rb 4p and Ga 4s. A shell may have gaps between its marks, so its centre is a mean and needn't be a level. Weight in a distant band can pull a mark far out, and the centre too.", "The shares of the highest filled and the lowest empty state are means over any states that are degenerate with them. Those within 0.3 eV can differ, since a flatter band nearby can outweigh that state.", "These states are calculated without spin–orbit coupling, which would split Rb 4p.", "The remaining notes are on the crystal's structure and ground state.", "The gap in r²SCAN is typically 20 to 30% too narrow, by our tests."], "caution": "Some of these results are doubtful; see the notes after them.", "values": {"filled_shells": {"Rb 4p": {"electrons_per_atom": 6.0, "centre_eV": -8.14, "lower_mark_eV": -8.4, "upper_mark_eV": -7.9}, "Ga 4s": {"electrons_per_atom": 0.5, "centre_eV": -7.26, "lower_mark_eV": -9.0, "upper_mark_eV": -3.7}, "Ga 4p": {"electrons_per_atom": 0.8, "centre_eV": -5.02, "lower_mark_eV": -7.5, "upper_mark_eV": -2.2}, "H 1s": {"electrons_per_atom": 0.3, "centre_eV": -6.81, "lower_mark_eV": -8.4, "upper_mark_eV": -3.3}, "B 2p": {"electrons_per_atom": 1.1, "centre_eV": -6.6, "lower_mark_eV": -8.9, "upper_mark_eV": -3.5}, "P 3p": {"electrons_per_atom": 1.1, "centre_eV": -5.22, "lower_mark_eV": -8.0, "upper_mark_eV": -2.4}, "O 2p": {"electrons_per_atom": 5.0, "centre_eV": -2.94, "lower_mark_eV": -7.3, "upper_mark_eV": -0.5}}, "shares_within_0.3_eV_of_the_valence_band_top_percent": {"O 2p": 98, "the rest": 1}, "shares_within_0.3_eV_of_the_conduction_band_bottom_percent": {"Ga 4s": 18, "H 1s": 9, "O 2p": 5, "P 3p": 2, "Ga 4p": 1, "the rest": 64}, "shares_of_the_highest_filled_state_percent": {"O 2p": 98, "the rest": 1}, "shares_of_the_lowest_empty_state_percent": {"Ga 4s": 18, "H 1s": 8, "O 2p": 4, "P 3p": 1, "Ga 4p": 1, "the rest": 68}}, "structure": {"cell": {"a": 9.356, "b": 8.375, "c": 9.569, "beta": 103.07}, "sites": [["Rb", "4e", 0.1898, 0.106, 0.0607], ["Ga", "4e", 0.2039, 0.6548, 0.934], ["H", "4e", 0.3957, 0.0668, 0.5036], ["B", "4e", 0.3339, 0.0553, 0.6979], ["P", "4e", 0.0711, 0.5628, 0.2075], ["P", "4e", 0.4172, 0.7367, 0.7222], ["O", "4e", 0.0782, 0.5136, 0.8035], ["O", "4e", 0.0812, 0.6606, 0.0758], ["O", "4e", 0.1026, 0.6593, 0.3467], ["O", "4e", 0.189, 0.0753, 0.7284], ["O", "4e", 0.3092, 0.0449, 0.5392], ["O", "4e", 0.3494, 0.6278, 0.8164], ["O", "4e", 0.3505, 0.7147, 0.5638], ["O", "4e", 0.4117, 0.5858, 0.2683], ["O", "4e", 0.4151, 0.2003, 0.7494]], "relaxed_in": "r²SCAN", "starting_structure": "a measured one from the Crystallography Open Database"}, "ground_state": {"method": "r²SCAN", "program": "our DFT code", "energy_above_hull_meV_per_atom": 0, "magnetic_order": "none"}, "notes_on_the_results": {"notes": ["The highest energy at which Rb 4p holds most of the states is −7.97 eV, with no empty range between that and the next filled states.", "The rest of the states lies in shells that aren't named, such as most elements' outer s, or in no orbital, as between the atoms. At the conduction-band bottom it is so large that the named shells are a poor description. Most metals' empty p shells aren't projected on, so their neighbours' counts and shares take in part of that weight."]}, "run_times": {"this_property": ["Our DFT code, r²SCAN single point with density of states (60 atoms, 3×3×3 k-mesh, 252-point k-mesh for the density of states): 3.1 min on 16 vCPUs (AMD EPYC)."]}}